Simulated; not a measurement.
{"formula": "Au6In2Ga", "space_group": "P-3m1", "property": "optical response and colour of a metal", "method": {"name": "r²SCAN", "program": "dft", "known_error": "In our tests on 21 metals, its reflectance near 633 nm missed the measured one by 4 percentage points in the median, but by 19 to 28 in copper, TiN and AuAl₂, and in an earlier test by 38 in VN."}, "notes": ["The spectrum is that of independent particles, without local fields or spin–orbit coupling. The free electrons' damping isn't calculated, but taken as 0.1 eV. The transitions between bands are smeared by 0.1 eV, and their lifetimes, which would smooth peaks and dips, are left out.", "A reflectance is a flat surface's at normal incidence, and the colour is that of its mirror reflection in daylight. They and ε are means over polarisations. The film is free-standing and has that mean ε, and the sunlight is AM1.5G. The sphere is far smaller than the wavelength, and a value for a range is a mean over photon energy. The dip is the lowest clear local minimum from 390 to 750 nm, and its place is only rough.", "r²SCAN puts the filled d bands of Au too high, so any transitions from them begin too low, in a true metal by some tenths of an eV.", "The lowest plasmon is taken as the first energy at which ε₁ rises through zero with an ε₂ under 2, or under 5 if that zero is sharp. The strongest peak of energy loss can lie far higher. Over 8 eV ε₁ often grazes zero, so the plasmon can be many eV wide, and another zero could have counted. Its energy hasn't been tested against measurement."], "structure": {"cell": {"a": 5.677, "c": 6.831}, "sites": [["Au", "6i", 0.1688, 0.8312, 0.2909], ["In", "2d", "1/3", "2/3", 0.687], ["Ga", "1a", 0, 0, 0]], "relaxed_in": "r²SCAN", "starting_structure": "a calculated one from the Alexandria database"}, "values": {"unscreened_plasma_energy_of_free_electrons_eV": 5.54, "least_unscreened_plasma_energy_over_polarisations_eV": 5.01, "polarisation_of_plasmon_and_onset": "across c", "lowest_plasmon_eV": 10.41, "interband_onset_eV": null, "reflectance_percent": {"450 nm": 60, "550 nm": 53, "633 nm": 60, "650 nm": 62}, "permittivity_at_633_nm": {"ε1": -11, "ε2": 12}, "dip_in_reflectance": {"wavelength_nm": 540, "reflectance_percent": 53}, "interband_ε2": {"0.5 eV": 45, "0.75 eV": 47, "1 eV": 42, "1.25 eV": 32, "1.5 eV": 24, "2 eV": 11, "3 eV": 9.7, "5 eV": 4.9}, "plasmonic_quality_−ε1/ε2_at_633_nm": 0.86, "colour_CIELAB": {"L*": 79, "a*": 5, "b*": -4, "C*": 6}, "sunlight_absorbed_by_an_opaque_piece_percent": 33, "daylight_through_a_10_nm_film_percent": 32, "width_of_hyperbolic_range_eV": 0.0, "absorption_of_a_small_sphere_in_water_um2_per_um3": {"400 to 700 nm": 18, "700 to 1350 nm": 5.7}, "mean_interband_ε2_from_800_to_2500_nm": 37}, "ground_state": {"method": "r²SCAN", "program": "dft", "energy_above_hull_meV_per_atom": 75, "magnetic_order": "none"}, "notes_on_the_results": {"notes": ["The free electrons' plasma energy is 5.54 eV (5.8 across c and 5.0 along c). The plasmon is given for light polarised across c, where the crystal conducts best. With the transitions between bands, the lowest plasmon lies at 10.41 eV, where that polarisation's ε₁ rises through zero and ε₂, with the free electrons' part, is 1.8.", "Up to 8 eV, the mean ε₂ of the transitions between bands has a local peak of 14 at 2.4 eV. For light polarised across c, the ε₂ of the transitions between bands is already over 1 at 0.3 eV, the lowest energy that is looked at, so no onset is given. A clear window, in which it stays under 1 just above the plasmon, is looked for only where the plasmon lies under 5 eV.", "At 633 nm, by axis, ε is −17 + 15i across c and 1.6 + 6.9i along c. Depending on the polarisation, it reflects 75% across c and 32% along c, a contrast of 43 points.", "The absorption of a small sphere of it in water has no strong, clear peak between 0.5 and 5 eV, but rises to 95 μm² per μm³ by 5 eV. The sphere's plasmon needs ε₁ near −3.5 and a small ε₂.", "From 6.65 eV to 7.69 eV, ε₁ is negative for one polarisation and positive for another, and that is the widest of several such stretches. But to count as hyperbolic it has to be larger in size than ε₂ in both, and no such range is 0.05 eV wide. Within that stretch it comes nearest at 7.00 eV, where ε is −0.92 + 3.3i across c and 0.52 + 3.3i along c."]}, "run_times": {"this_property": ["r²SCAN single point with independent-particle optics (9 atoms, 448 k-points, 133 bands, k·p interpolation between the k-points): 1.7 min on 4 vCPUs (AMD EPYC)."]}}